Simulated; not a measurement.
{"step": "CH3CH2OH* → CH3CHOH* + H*", "face": "Ir(111)", "about": "Part of a network of reactions for the thermal atomic layer deposition of Ir on itself. The slab was cut from the crystal at rev-vdW-DF2's lattice (a = 3.859 Å), and is 11.1 Å thick, with its lowest 67% of atoms held. In rev-vdW-DF2's tests of this slab with Cl, CO and an adatom, a finer k-mesh than the energies' moved an energy of adsorption by up to 0.02 eV (1.0%), a wider cell (where the site was the same) by 0.05 eV (2.3%), and more held layers by 0.06 eV (2.9%), where the percentages are of those energies' mean size.", "method": "Plane-wave PAW DFT in our DFT code. rev-vdW-DF2 made the structures and vibrations, from starts that learned potentials proposed, and r²SCAN+rVV10, optB88-vdW and RPBE are single points on those structures. optB88-vdW is close kin to rev-vdW-DF2, so their agreement shows little, and RPBE has no dispersion, so it binds large fragments too weakly. A star marks what is adsorbed. Each fragment is alone in its cell on a clean face, where a film that grows is crowded and rough. Energies are electronic, with no zero-point energy unless they say so. The slab is Ir96, with its lowest 64 atoms held, in a cell of 1.03 nm² by 30 Å, with a dipole correction. Its k-mesh is 2×2 shifted for structures and 3×3 shifted for energies, which are extrapolated from a Gaussian smearing of 0.2 eV. Each energy had a search for lower electronic states. rev-vdW-DF2's also tested for a magnet, and the other methods have spin only where it found one. Wavenumbers are with the slab held still, so by the reduced mass the stretch of a bond to one of its atoms is too low, by up to about half where that atom is much the lighter. Reactants and products are each at their lowest found, and apart, from runs that aren't among those timed here. Free molecules and solids were relaxed in rev-vdW-DF2 too, in cells and meshes of their own, and each method has one cutoff for them and the slab. Atoms count as bonded within 1.22 times the sum of their covalent radii plus 0.1 Å, and hollows of different stacking aren't told apart.", "search": "The learned potential PET-MAD began 18 scans and 40 guesses with the bonds half made, and refined the lowest, which it also tried at 24 other places. Another learned potential climbed from 32 copies of the lowest tops. DFT tried 3 of the lowest paths, and a lower one may exist. Moves between sites and conformers are taken to be faster than the step. One calculator jumped between all these structures, which is the likely cause of any warning on its trajectory's energy.", "known_errors": ["Against 15 barriers of small molecules on Ru, Rh, Ir and NiAl, derived from measurements (three are those of functionals that match molecular beams, one of them RPBE), the mean absolute error was 0.41 eV (46% of the mean size) in rev-vdW-DF2, 0.50 (55%) in r²SCAN+rVV10, 0.35 (39%) in optB88-vdW and 0.16 (18%) in RPBE. On average rev-vdW-DF2 put the 7 from the gas 0.56 eV (77%) too low, the 5 splittings on the surface 0.29 eV (31%) too low and the 3 recombinations 0.28 eV (22%) too high. In rev-vdW-DF2, 29 differences between them of over 0.2 eV (0.87 on average) were 58% off, and 86% had the right sign. So rev-vdW-DF2 missed our pass mark (0.2 eV and 25%, with differences under 50% off and 85% right in sign). RPBE met it. Trends between faces are barely tested. No measured case had a halogen, a precursor or a large ligand, or was on Mo or a silicide.", "A random 162 steps were searched again on PET-MAD alone, about three times as hard and from another seed. In rev-vdW-DF2 its top was over 0.1 eV lower (about 14% of a typical barrier) in 24, and that much higher in 11. Only 10 of the lower ones were converged saddles that lead to the products, and those were at most 0.5 eV lower.", "As a test of the program alone, VASP made r²SCAN+rVV10 single points on the same structures for 1099 steps of smaller fragments without spin. Its barriers differed from our DFT code's by a mean 0.004 eV (0.6% of their mean size), and by at most 0.03."], "outcome": "The top is a saddle that was converged on DFT's forces, with a negative curvature along its mode. DFT relaxations from its two sides gave the structures before and after it. Those could stop at 0.05 eV/Å, so either may be a shelf and no true minimum.", "top_above_the_reactants_eV": {"rev-vdW-DF2": 0.66, "r²SCAN+rVV10": 0.7, "optB88-vdW": 0.75, "RPBE": 0.69, "range": "0.09 eV, 13% of their mean size (0.09 eV without RPBE)"}, "top_above_the_free_molecule_eV": {"rev-vdW-DF2": -0.12, "r²SCAN+rVV10": -0.3, "optB88-vdW": -0.08, "RPBE": 0.72, "range": "1.02 eV, 334% of their mean size (0.22 eV without RPBE)", "signs": "differ, but only by RPBE's"}, "reaction_energy_eV": {"rev-vdW-DF2": -0.24, "r²SCAN+rVV10": -0.35, "optB88-vdW": -0.18, "RPBE": 0.0, "range": "0.35 eV, 182% of their mean size (0.17 eV without RPBE)", "signs": "too near zero to tell"}, "rates": {"about": "By transition-state theory, at kT/h over the highest in free energy of the top and the two sides, with no tunnelling, diffusion or count of equivalent paths. Where two fragments meet, a constant is per site, and is to be multiplied by both coverages. The adsorbate's atoms vibrate harmonically on a rigid slab, with imaginary modes and those under 50 cm⁻¹ raised to that, which understates the entropy of what is loosely bound.", "°C": [200, 300, 400], "forward": {"rev-vdW-DF2_zero_point_change_to_the_top_eV": -0.16, "rev-vdW-DF2_prefactor_over_the_top_at_300_°C_per_s": "1.1e+13", "log10_rate_constant_per_s": {"rev-vdW-DF2": [7.6, 8.6, 9.4], "r²SCAN+rVV10": [7.2, 8.3, 9.1], "optB88-vdW": [6.7, 7.9, 8.7], "RPBE": [7.4, 8.5, 9.2], "range": [0.9, 0.7, 0.7], "range_without_RPBE": [0.9, 0.7, 0.7]}}, "backward": {"rev-vdW-DF2_zero_point_change_to_the_top_eV": -0.05, "rev-vdW-DF2_prefactor_over_the_top_at_300_°C_per_s": "9.4e+13", "log10_rate_constant_per_s": {"rev-vdW-DF2": [4.7, 6.4, 7.6], "r²SCAN+rVV10": [3.1, 5.1, 6.5], "optB88-vdW": [4.5, 6.3, 7.4], "RPBE": [7.1, 8.3, 9.2], "range": [4.0, 3.2, 2.7], "range_without_RPBE": [1.6, 1.3, 1.1]}}, "from_the_gas": {"about": "Of an ideal gas that is trapped at every collision, and then either leaves or takes this step, on 15 sites a nm².", "collisions_per_site_and_s_at_10_Pa": [12000.0, 11000.0, 10000.0], "log10_chance_per_collision": {"rev-vdW-DF2": [-1.2, -1.5, -1.6], "r²SCAN+rVV10": [-0.1, -0.3, -0.5], "optB88-vdW": [-1.7, -1.9, -2.0], "RPBE": [-10.2, -8.9, -7.9], "range": [10.1, 8.6, 7.4], "range_without_RPBE": [1.6, 1.6, 1.5]}}}, "in_rev-vdW-DF2": {"apart": {"CH3CH2OH*": "O to 1 Ir", "CH3CHOH*": "C to 1 Ir; O to 1 Ir", "H*": "H to 1 Ir"}, "along_the_path": {"before": {"eV_against_the_top_on_the_structures_mesh": -0.68, "parting_C5–H7_Å": 1.11, "bonded": "O to 1 Ir"}, "top": {"eV_against_the_top_on_the_structures_mesh": 0.0, "parting_C5–H7_Å": 1.6, "bonded": "C to 1 Ir; H to 1 Ir"}, "after": {"eV_against_the_top_on_the_structures_mesh": -0.46, "parting_C5–H7_Å": 2.46, "bonded": "C to 1 Ir; H to 3 Ir"}}, "at_the_top": {"bonds_to_the_slab_Å": {"C5–Ir(s)": [2.46], "H7–Ir(s)": [1.65]}, "own_bonds_Å": {"C1–H2": 1.1, "C1–H3": 1.1, "C1–H4": 1.1, "C1–C5": 1.51, "C5–H6": 1.1, "C5–O8": 1.36, "O8–H9": 0.99}, "bader_charge_e": 0.17, "bader_charges_e": {"C1": 0.03, "H2": 0.03, "H3": 0.03, "H4": 0.03, "C5": 0.51, "H6": 0.07, "H7": -0.01, "O8": -1.07, "H9": 0.55}, "work_function_eV": {"clean": 5.75, "with_it": 5.17}, "d_band_centre_of_the_bonded_atoms_when_clean_eV": -2.13, "largest_move_of_a_slab_atom_Å": 0.13, "wavenumbers_cm-1": "757i 41 51 67 170 191 228 381 432 506 530 862 910 998 1069 1170 1242 1344 1375 1418 1429 1947 2939 2974 3007 3031 3396", "structure_Å": "C1 0.00 0.00 3.43; H2 -0.79 0.65 3.03; H3 0.25 0.34 4.45; H4 -0.38 -1.03 3.49; C5 1.24 0.09 2.59; H6 1.60 1.12 2.43; H7 0.51 -0.77 1.46; O8 2.20 -0.79 3.00; H9 3.03 -0.63 2.48; Ir(s) 1.05 0.04 0.13"}}, "notes": ["No barrier was sought between the gas and its adsorbed state."], "run_times": ["a search for a fragment's poses with the learned potential PET-MAD (105 atoms): 680 s on 16 vCPUs (AMD EPYC).", "a search for a step's saddles with the learned potential PET-MAD (105 atoms): 1,580 s on 16 vCPUs (AMD EPYC).", "rev-vdW-DF2 search for a saddle and its ends in our DFT code, with the learned potential PET-MAD choosing the steps (105 atoms): 2,067 s on 16 vCPUs (AMD EPYC).", "rev-vdW-DF2 relaxation of a slab in our DFT code (96 atoms): 58 s on 16 vCPUs (AMD EPYC).", "rev-vdW-DF2 single point on a slab in our DFT code, with a search for lower electronic states, 3 runs (96 to 105 atoms): 37 to 699 s each on 16 vCPUs (AMD EPYC).", "r²SCAN+rVV10 single point on a slab in our DFT code, with a search for lower electronic states, 2 runs (96 to 105 atoms): 276 to 431 s each on 16 vCPUs (AMD EPYC).", "optB88-vdW single point on a slab in our DFT code, with a search for lower electronic states, 2 runs (96 to 105 atoms): 70 to 160 s each on 16 vCPUs (AMD EPYC).", "RPBE single point on a slab in our DFT code, with a search for lower electronic states, 2 runs (96 to 105 atoms): 52 to 105 s each on 16 vCPUs (AMD EPYC).", "searches for saddles and their ends with a learned potential, and not DFT (105 atoms): 9 s on one shared H100.", "rev-vdW-DF2 force constants of an adsorbate by finite differences in our DFT code, 2 runs (105 atoms): 825 to 942 s each on 16 vCPUs (AMD EPYC, Intel Xeon)."]}